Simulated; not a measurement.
{"formula": "Bi2Te2O5(TeO3)2", "space_group": "P2_1/c", "property": "point defect", "of": {"defect": "interstitial Bi"}, "method": {"name": "HSE06 supercell at one k-point, with the atoms held where r²SCAN left them after a search in PBEsol, and corrected for its size", "program": "VASP 6.6.1, with our DFT code for the band gap and the permittivities, and pydefect 0.10.1 for the correction", "known_error": "This sort of defect wasn't checked systematically, but donors' levels deeper than 0.1 eV were 0.3 eV from measured ones on average, and anion vacancies' 0.5 eV."}, "notes": ["Charges from +5 to −3 were calculated, in a supercell of 136 atoms whose images lie 10.7 Å apart. There, at one mean-value k-point, away from Γ, VASP relaxed 30 defect structures with PBEsol, and then, with r²SCAN, the best at each charge that the defect held. A relaxation stops, often at its first step in the second functional, once it is predicted to gain under 4 meV more in the first or 8 meV in the second, and that gain is counted. One that runs out of steps may have up to 50 meV left. The size correction (after Kumagai and Oba) uses a static permittivity of 25 to 30 by axis.", "Each charge's spin was chosen in PBEsol, at a k-point that splits degenerate levels, so a higher one may be the true one. Only its likeliest places were calculated, so a lower one may have been missed. Only the nearest neighbours are listed, so longer bonds may be left out.", "The remaining notes are on the crystal's structure and ground state.", "Without spin–orbit coupling, the gap in r²SCAN of a compound of Pb, Bi or Po can be far wider than the real one, as it is in PbTe and Bi₂Te₃.", "With spin–orbit coupling a gap in r²SCAN is usually too narrow, so it needn't be nearer the real one than the gap without."], "caution": "Some of these results are doubtful; see the notes after them.", "values": {"host_band_gap_eV": 4.07, "stable_charges": [5, 4, 3, -1, -2, -3], "further_charges_may_be_stable": true, "transition_levels": [{"charges": "+5/+4", "above_valence_band_eV": 0.72, "below_conduction_band_eV": 3.35}, {"charges": "+4/+3", "above_valence_band_eV": 0.94, "below_conduction_band_eV": 3.13}, {"charges": "+3/-1", "above_valence_band_eV": 2.34, "below_conduction_band_eV": 1.72}, {"charges": "-1/-2", "above_valence_band_eV": 2.94, "below_conduction_band_eV": 1.12}, {"charges": "-2/-3", "above_valence_band_eV": 3.52, "below_conduction_band_eV": 0.55}]}, "structure": {"cell": {"a": 7.019, "b": 8.015, "c": 19.64, "beta": 105.76}, "sites": [["Bi", "4e", 0.143, 0.1183, 0.0778], ["Bi", "4e", 0.347, 0.6106, 0.915], ["Te", "4e", 0.0351, 0.1643, 0.2542], ["Te", "4e", 0.1827, 0.6431, 0.0722], ["Te", "4e", 0.3395, 0.1197, 0.926], ["Te", "4e", 0.4874, 0.0846, 0.7424], ["O", "4e", 0.0571, 0.6762, 0.9702], ["O", "4e", 0.0637, 0.6466, 0.3444], ["O", "4e", 0.0991, 0.0717, 0.958], ["O", "4e", 0.2062, 0.5226, 0.7666], ["O", "4e", 0.2077, 0.154, 0.7493], ["O", "4e", 0.2439, 0.169, 0.3925], ["O", "4e", 0.321, 0.6544, 0.5836], ["O", "4e", 0.3673, 0.519, 0.0373], ["O", "4e", 0.3856, 0.6033, 0.1885], ["O", "4e", 0.4616, 0.1724, 0.0218], ["O", "4e", 0.4765, 0.224, 0.6649]], "relaxed_in": "r²SCAN", "starting_structure": "a measured one from the Crystallography Open Database"}, "ground_state": {"method": "r²SCAN", "program": "our DFT code", "energy_above_hull_meV_per_atom": 0, "magnetic_order": "none"}, "notes_on_the_results": {"notes": ["VASP then ran HSE06 on nine of the defect's structures and on the perfect cell, with the atoms held. Those are the states that were stable in r²SCAN or might become so, and the hybrid hasn't tested any other charge. The valence-band top is the perfect cell's highest level, moved by r²SCAN's step from its k-point to the true top, and the gap of 4.1 eV is HSE06's by our DFT code. These values leave out spin–orbit coupling, which narrows the ground state's gap by 0.27 eV.", "As the Fermi level rises through the gap, the defect's charge goes from +5 to +4, then +3, then −1, then −2, then −3. (+5/+4) lies 0.72 eV above the valence-band top and 3.35 eV below the conduction-band bottom. (+4/+3) lies 0.94 eV above the valence-band top and 3.13 eV below the conduction-band bottom. (+3/−1) lies 2.34 eV above the valence-band top and 1.72 eV below the conduction-band bottom. It takes more than one electron at once (negative U), and there the charge +2 lies 0.42 eV higher, +1 lies 0.04 eV higher and 0 lies 0.10 eV higher. (−1/−2) lies 2.94 eV above the valence-band top and 1.12 eV below the conduction-band bottom. (−2/−3) lies 3.52 eV above the valence-band top and 0.55 eV below the conduction-band bottom.", "Counting from the valence-band top, the study from r²SCAN's energies, in the same gap, has (+5/+4) at 0.85 eV; (+4/+3) at 0.95 eV; (+3/+1) at 2.22 eV; (+1/−1) at 2.30 eV; (−1/−2) at 2.91 eV; (−2/−3) at 3.54 eV.", "At a charge of +3, it has 3 O at 2.13 to 2.18 Å, and 4 O atoms have moved 0.7 to 0.8 Å off their sites. At a charge of +4, with one unpaired electron and 69% of the atoms' spin on two O and one Te, it has 3 O at 2.15 to 2.19 Å, and 5 O atoms have moved 0.7 to 0.9 Å off their sites. At a charge of +5, it has 5 O at 2.19 to 2.55 Å, and 2 O atoms have moved 1.2 Å off their sites. At a charge of −1, it has 2 O at 2.12 to 2.26 Å, and 4 O atoms have moved 1.1 to 1.4 Å off their sites. At a charge of −2, with one unpaired electron and 62% of the atoms' spin on one Bi, it has 1 O at 2.13 Å, and 4 O atoms have moved 1.2 to 1.6 Å off their sites.", "At a charge of 0, HSE06 leaves a force of 0.8 eV/Å, net of any in the perfect cell, on an atom of a localised state that misses being stable by 0.10 eV, so that state might gain up to some tenths of an eV by relaxing.", "At a charge of +5 at least one starting structure didn't settle, or rearranged the whole cell, and is left out. At a charge of +5 the correction for the cell's size is 1.3 eV. It takes the charge as a point, and hasn't been tested here at so high a charge, so what rests on that state is less sure than usual.", "The charge +4 is stable by only 0.11 eV, which is within this method's error, so it may not be stable at all. In the study in r²SCAN, the last electron at a charge of −3 is bound hardly more deeply, if at all, than one that traps itself in the perfect crystal, which gains 0.90 eV with its self-interaction avoided. So it may belong or pass to the host, and that charge may not be stable. In such a compound of Bi, HSE06's gap may be too wide as well as too narrow, and the levels' depths err with it.", "The remaining notes are on the crystal's structure and ground state.", "The ground state's band edges weren't searched for again with spin–orbit coupling, so its gap with that may be too wide."]}, "run_times": {"this_property": ["Our DFT code, r²SCAN single point (68 atoms, 12 k-points): 15 s on 16 vCPUs (AMD EPYC).", "Our DFT code, HSE06 single point with band energies (68 atoms, 4 k-points, bands at 3 k-points): 6.6 min on 32 vCPUs (AMD EPYC).", "Our DFT code, r²SCAN single point with band energies (68 atoms, 24 k-points, bands at 4 k-points): 29 s on 16 vCPUs (AMD EPYC).", "Our DFT code, r²SCAN DFPT Γ-point phonons, permittivity and Born charges with their ground state (68 atoms, 12 k-points, further k-points of its own for the field's response): 11 min on 16 vCPUs (AMD EPYC).", "Our DFT code, r²SCAN DFPT Γ-point phonons with their ground state (68 atoms, 40 k-points): 42 min on 16 vCPUs (AMD EPYC).", "pydefect, finite-size charge corrections, 45 runs: 2 to 5 s each on 4 vCPUs, summing to 2.1 min.", "Its runs, timed or not, include those on the perfect crystal, and the semilocal search for the defect's structures."]}}